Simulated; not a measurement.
{"formula": "CoFeAlSe4", "space_group": "P4_122", "property": "relaxed structure and formation energy", "method": {"name": "r²SCAN", "program": "dft", "known_error": "On compounds other than oxides and halides in our tests, it missed measured formation enthalpies by 0.06 eV per atom and volumes by 1.6% on average. Its competing phases and elements may have used any of our builds. Put on one zero, their energies agreed within 0.13 meV per atom in nine of ten, but about one magnetic run in fifty ended in another state."}, "notes": ["A learned potential took the relaxation's first steps, and DFT finished it. No distortion of lower symmetry was looked for, except any that an order of spins or orbitals brings, so the crystal may be unstable against one.", "The hull is built from a list of measured and predicted phases of these elements, in the same method. Most of those were relaxed by a learned potential and then loosely by DFT, which in a few left the potential's cell as it was.", "In our tests the cohesive energies of 22 transition metals missed by 0.4 eV per atom on average, and a compound carries its elements' errors in proportion.", "A label such as Se1 counts that element's sites, in the structure's order.", "Our list of phases has no other structure of this formula, so none was compared.", "Its gap is called direct or indirect in the zone of the magnetic cell, which is twice as large as the crystal's primitive cell and folds its bands.", "r²SCAN's large moments can open a gap in a chalcogenide or pnictide of Fe, Co or Ni that is really a metal, as FeSe is, though a real gap may also be over twice as wide.", "r²SCAN can choose the wrong magnetic order, or give one to a crystal that really has none."], "values": {"formation_energy_eV_per_atom": -0.555, "energy_above_hull_meV_per_atom": 49, "cohesive_energy_eV_per_atom": 3.85, "band_gap_eV": 0.41, "gap_is_direct": false, "least_direct_gap_eV": 0.49, "density_g_per_cm3": 5.53, "volume_Å3_per_atom": 19.64, "magnetic_order": "antiferromagnetic", "kind_of_order_is_decided_in_this_method": true, "net_moment_μB_per_formula_unit": 0.0, "dimensions_of_bonding": 3, "is_polar": false, "nearest_neighbours_Å": {"Co–Se": 2.4, "Fe–Se": 2.42, "Al–Se": 2.54}, "neighbours": {"Co": "6 Se (2 at 2.40, 2 at 2.41 and 2 at 2.43 Å) [CoSe₆ octahedron, angles 83 to 95°]", "Fe": "4 Se (2 at 2.42 and 2 at 2.43 Å) [FeSe₄ tetrahedron]", "Al": "6 Se (4 at 2.54 and 2 at 2.55 Å) [AlSe₆ octahedron, angles 82 to 99°]", "Se1": "2 Co at 2.40 and 2.41 Å, 1 Fe at 2.43 Å and 1 Al at 2.54 Å", "Se2": "1 Fe at 2.42 Å, 1 Co at 2.43 Å and 2 Al at 2.54 and 2.55 Å"}, "shortest_distances_of_other_pairs_Å": {"Co–Co": 3.6, "Co–Al": 3.64, "Al–Al": 3.7}, "lowest_mixture_of_other_formulas": [{"formula": "Al2Se3", "space_group": "Cc", "share_of_atoms": 0.357, "formation_energy_eV_per_atom": -1.006, "structure_is_from": "the Materials Project"}, {"formula": "Co3Se4", "space_group": "Fd-3m", "share_of_atoms": 0.323, "formation_energy_eV_per_atom": -0.339, "structure_is_from": "the Materials Project"}, {"formula": "Fe4Se5", "space_group": "P4/n", "share_of_atoms": 0.311, "formation_energy_eV_per_atom": -0.429, "structure_is_from": "our own calculations"}, {"formula": "FeCo", "space_group": "Pm-3m", "share_of_atoms": 0.009, "formation_energy_eV_per_atom": -0.219, "structure_is_from": "the Materials Project"}], "energy_above_that_mixture_meV_per_atom": 49}, "structure": {"cell": {"a": 7.327, "c": 10.24}, "sites": [["Co", "4a", 0, 0.2436, 0], ["Fe", "4c", 0.2497, 0.2497, 0.375], ["Al", "4b", 0.5, 0.2419, 0], ["Se", "8d", 0.0178, 0.2363, 0.7647], ["Se", "8d", 0.2391, 0.4728, 0.997]], "relaxed_in": "r²SCAN", "before_relaxation": {"source": "a calculated one from the Open Quantum Materials Database", "space_group": "P4_122", "cell": {"a": 7.304, "c": 10.244}, "sites": [["Co", "4a", 0, 0.245, 0], ["Fe", "4c", 0.2457, 0.2457, 0.375], ["Al", "4b", 0.5, 0.2463, 0], ["Se", "8d", 0.0166, 0.2366, 0.7646], ["Se", "8d", 0.2376, 0.4772, 0.9989]]}}, "notes_on_the_results": {"notes": ["Through its 6 Se, Co shares edges with 2 Co and 4 Al, and corners with 6 Fe. Through its 4 Se, Fe shares corners with 6 Co and 6 Al. Through its 6 Se, Al shares edges with 4 Co and 2 Al, and corners with 6 Fe.", "The formation energy is relative to ferromagnetic fcc Co (lower in r²SCAN than its usual form), ferromagnetic bcc Fe, fcc Al and trigonal Se."]}, "run_times": {"relaxation_and_ground_state": ["The learned potential PET-OMat, first guess at the structure, which DFT may not use (28 atoms): 10 s on 4 vCPUs (AMD EPYC).", "r²SCAN single point, 2 runs (28 atoms): 60 s (64 k-points, light settings) and 1.9 min (36 k-points, spin-polarised) on 4 vCPUs (Intel Xeon).", "r²SCAN single point, 26 runs (spin-polarised): from 42 s (28 atoms, 64 k-points, light settings) to 13 min (56 atoms, 96 k-points) on 16 vCPUs, summing to 58 min.", "r²SCAN relaxation, 4 runs (spin-polarised): from 54 s (28 atoms, 36 k-points, 6 steps) to 5.5 min (56 atoms, 16 k-points, 5 steps) on 16 vCPUs, summing to 10 min.", "r²SCAN single point with band energies, 4 runs (56 atoms, 96 k-points, spin-polarised): from 7.2 min (bands at 6 k-points) to 25 min (bands at 59 k-points) on 16 vCPUs (Intel Xeon), summing to 60 min.", "Together these used 34 vCPU-hours."]}}